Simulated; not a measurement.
{"formula": "Cu2ZnSiS4", "space_group": "Pc", "property": "spontaneous polarisation and its reversal", "method": {"name": "r²SCAN, with a search for a non-polar structure from which the Berry phase could be followed, at 0 K", "program": "The DFT code, with our own scripts for that search", "known_error": "The error of these figures isn't known, since our tests against measurement counted no such run."}, "notes": ["Of six far references that were found, DFT was given only the two that a learned potential, PET-OMat, chose after relaxing each itself. No value here is the potential's.", "The search can miss a real ferroelectric, as in our tests it did NaNO₂, which reverses by turning its groups.", "The remaining notes are on the crystal's structure and ground state.", "r²SCAN puts Cu's and Ag's filled d levels too high, so such a compound's gap is typically 0.6 to 1.1 eV too narrow, and can close."], "caution": "Some of these results are doubtful; see the notes after them.", "structure": {"cell": {"a": 6.112, "b": 6.368, "c": 9.575, "beta": 129.64}, "sites": [["Cu", "2a", 0, 0.1542, 0], ["Cu", "2a", 0.2458, 0.329, 0.7508], ["Zn", "2a", 0.747, 0.3254, 0.2467], ["Si", "2a", 0.5033, 0.1732, 0.499], ["S", "2a", 0.1566, 0.175, 0.5034], ["S", "2a", 0.3762, 0.3297, 0.2586], ["S", "2a", 0.6209, 0.1424, 0.9947], ["S", "2a", 0.8625, 0.3263, 0.7397]], "relaxed_in": "r²SCAN", "starting_structure": "a calculated one from the Materials Project"}, "values": {"spontaneous_polarisation_μC_per_cm2": null, "switching_barrier_upper_bound_meV_per_atom": null, "polar_well_depth_upper_bound_meV_per_atom": null, "ideal_switching_field_upper_bound_MV_per_cm": null}, "ground_state": {"method": "r²SCAN", "program": "dft", "energy_above_hull_meV_per_atom": 0, "magnetic_order": "none"}, "notes_on_the_results": {"notes": ["This run failed a check, so its figures are only in these notes, as calculated, and aren't given as values. The non-polar structure that was found is so distant that, without a firm path to it, it says little of the polar well.", "No polarisation or barrier is given. The reference is a non-polar structure halfway to the reversed crystal, but it has no gap, or one under 0.15 eV, in r²SCAN (whose gaps are usually too narrow). Each atom is taken straight to a nearby place of its kind in the reversed copy, so routes on which a group turns far, and most on which layers slide, aren't tried.", "Relaxed with its symmetry held, the reference has space group P2/c, and came out 290 meV per atom above the crystal.", "With its own axes and origin, it has a = 6.151 Å, b = 6.319 Å, c = 9.245 Å and beta = 129.78°, with Cu at 2a (0, 0, 0), Cu at 2f (0.5, 0.47, 0.25), Zn at 2d (0.5, 0, 0), Si at 2e (0, 0.5008, 0.25), S at 2e (0, 0.8284, 0.25), S at 2f (0.5, 0.1204, 0.25) and S at 4g (0.2438, 0.3237, 0.4951).", "Another reference, in space group P2/c, lies 351 meV per atom above the crystal. It gives no polarisation, since it has no gap, or one under 0.15 eV, in r²SCAN (whose gaps are usually too narrow).", "The search found only far references, which take a large shear, or a shift of over 1.2 Å for some atom or 0.56 Å as a root mean square. A real crystal may well not switch by so long a route."]}, "run_times": {"this_property": ["The learned potential PET-OMat, screening of polarisation-switching paths (16 atoms, 6 paths): 29 s on 4 vCPUs (AMD EPYC).", "r²SCAN relaxation, 4 runs (16 atoms): from 13 s (36 k-points, 14 steps) to 19 s (36 k-points, 12 steps) on 16 vCPUs (AMD EPYC), summing to 60 s.", "r²SCAN single point, 2 runs (16 atoms): 12 s (336 k-points) and 14 s (320 k-points) on 16 vCPUs (AMD EPYC).", "Together these used 25 vCPU-minutes."]}}